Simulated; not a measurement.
{"formula": "Ba2SrSn2As4", "space_group": "C2/m", "property": "optical response and colour of a metal", "method": {"name": "r²SCAN+rVV10", "program": "dft", "known_error": "In our tests on 21 metals, its reflectance near 633 nm missed the measured one by 4 percentage points in the median, but by 19 to 28 in copper, TiN and AuAl₂, and in an earlier test by 38 in VN."}, "notes": ["The spectrum is that of independent particles, without local fields or spin–orbit coupling. The free electrons' damping isn't calculated, but taken as 0.1 eV. The transitions between bands are smeared by 0.1 eV, and their lifetimes, which would smooth peaks and dips, are left out.", "A reflectance is a flat surface's at normal incidence, and the colour is that of its mirror reflection in daylight. They and ε are means over polarisations. The film is free-standing and has that mean ε, and the sunlight is AM1.5G. The sphere is far smaller than the wavelength, and a value for a range is a mean over photon energy. The dip is the lowest clear local minimum from 390 to 750 nm, and its place is only rough.", "The lowest plasmon is taken as the first energy at which ε₁ rises through zero with an ε₂ under 2, or under 5 if that zero is sharp. The strongest peak of energy loss can lie far higher. Over 8 eV ε₁ often grazes zero, so the plasmon can be many eV wide, and another zero could have counted. Its energy hasn't been tested against measurement."], "caution": "Some of these results are doubtful; see the notes after them.", "values": {"unscreened_plasma_energy_of_free_electrons_eV": 2.91, "least_unscreened_plasma_energy_over_polarisations_eV": 0.3, "polarisation_of_plasmon_and_onset": "in the direction in which the crystal conducts best", "lowest_plasmon_eV": 11.59, "interband_onset_eV": 0.38, "reflectance_percent": {"450 nm": 39, "550 nm": 38, "633 nm": 38, "650 nm": 38}, "permittivity_at_633_nm": {"ε1": 10, "ε2": 10}, "dip_in_reflectance": {"wavelength_nm": 520, "reflectance_percent": 37}, "interband_ε2": {"0.5 eV": 2.7, "0.75 eV": 5.2, "1 eV": 6.4, "1.25 eV": 6.9, "1.5 eV": 8.9, "2 eV": 10, "3 eV": 12, "5 eV": 9.0}, "colour_CIELAB": {"L*": 68, "a*": 2, "b*": -1, "C*": 2}, "sunlight_absorbed_by_an_opaque_piece_percent": 58, "daylight_through_a_10_nm_film_percent": 35, "width_of_hyperbolic_range_eV": 0.7, "absorption_of_a_small_sphere_in_water_um2_per_um3": {"400 to 700 nm": 12, "700 to 1350 nm": 6.4}, "mean_interband_ε2_from_800_to_2500_nm": 6.3}, "structure": {"cell": {"a": 15.975, "b": 4.901, "c": 7.384, "beta": 107.54}, "sites": [["Ba", "4i", 0.1334, 0, 0.5709], ["Sr", "2a", 0, 0, 0], ["Sn", "4i", 0.3313, 0, 0.982], ["As", "4i", 0.2106, 0, 0.1907], ["As", "4i", 0.4765, 0, 0.2764]], "relaxed_in": "r²SCAN+rVV10", "starting_structure": "a calculated one from the Alexandria database"}, "ground_state": {"method": "r²SCAN+rVV10", "program": "dft", "energy_above_hull_meV_per_atom": 115, "magnetic_order": "none"}, "notes_on_the_results": {"notes": ["The free electrons' plasma energy is 2.91 eV (4.9 along b, 1.1 at 52° from a and 0.3 at 34° from c). The plasmon is given for light polarised in the direction in which the crystal conducts best. That polarisation's ε₁ first rises through zero at 1.50 eV, but with an ε₂ of 6.7 that is too damped to count as a plasmon. The lowest zero that is sharp, or has little loss, is the plasmon at 11.59 eV.", "Up to 8 eV, the mean ε₂ of the transitions between bands has a local peak of 13 at 3.4 eV. For light polarised in the direction in which the crystal conducts best, the ε₂ of the transitions between bands first reaches 1 at 0.38 eV. A clear window, in which it stays under 1 just above the plasmon, is looked for only where the plasmon lies under 5 eV.", "At 633 nm, by axis, ε is 3.9 + 7.5i along b, 6.8 + 12i perpendicular to the ab plane and 20 + 11i along a. Depending on the polarisation, the reflectance runs from 31 to 44%, a contrast of 13 points.", "The absorption of a small sphere of it in water has no strong, clear peak between 0.5 and 5 eV, but rises to 58 μm² per μm³ by 5 eV. The sphere's plasmon needs ε₁ near −3.5 and a small ε₂.", "From 0.3 eV, the lowest energy that is looked at, to 1.00 eV the crystal is hyperbolic: ε₁ is negative for one polarisation and positive for another, and in both larger in size than ε₂. The loss matters least at 0.45 eV, where ε is −94 + 27i along b and 15 + 0.53i at 31° from a. Its upper end is set by the negative ε₁, and just beyond it ε is −12 + 12i along b.", "Its free electrons move almost only along one direction. Such a metal often opens a gap by a Peierls distortion, which needs a larger cell or less symmetry than the relaxation allows."]}, "run_times": {"this_property": ["r²SCAN+rVV10 single point with independent-particle optics (9 atoms, 225 k-points, 150 bands, k·p interpolation between the k-points): 94 s on 16 vCPUs (Intel Xeon)."]}}